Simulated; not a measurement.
{"formula": "Si", "space_group": "P6_3/mmc", "property": "point defect", "of": {"defect": "interstitial Cu"}, "method": {"name": "r²SCAN supercell at one k-point, searched from several starting structures in PBEsol, corrected for its size, and set against HSE06's band edges", "program": "VASP 6.6.1, with our DFT code for the band edges and the permittivity, and pydefect 0.10.1 for the correction", "known_error": "This sort of defect wasn't checked systematically, but donors' levels deeper than 0.1 eV were 0.4 eV from measured ones on average, and anion vacancies' 0.6 eV; formation energies were 0.5 eV off for Schottky and Frenkel pairs, nearly all in halides, and a like calculation of neutral oxygen vacancies was 0.8 eV off."}, "notes": ["Charges from +3 to −1 were calculated, in a supercell of 48 atoms whose images lie 9.9 Å apart. There, at one mean-value k-point, away from Γ, VASP relaxed twelve defect structures with PBEsol, and then, with r²SCAN, the best at each charge that the defect held. A relaxation stops, often at its first step in the second functional, once it is predicted to gain under 4 meV more in the first or 8 meV in the second, and that gain is counted. One that runs out of steps may have up to 50 meV left. The size correction (after Kumagai and Oba) uses a static permittivity of 11.4 to 12.3 by axis.", "Where Cu has a partly filled d or f shell, its levels are less sure, since r²SCAN misplaces such a shell."], "caution": "The crystal's structure or ground state is in some doubt; see the notes after the results.", "values": {"host_band_gap_eV": 0.97, "stable_charges": [1, 0], "transition_levels": [{"charges": "+1/0", "above_valence_band_eV": 0.83, "below_conduction_band_eV": 0.14}], "formation_energy_with_fermi_level_at_valence_band_top_eV": {"+1": 1.23, "0": 2.05, "-1": 3.22}, "formation_energy_with_fermi_level_in_mid_gap_eV": 1.71, "growth_for_these_energies": {"favours_the_defect": "most", "chemical_potentials_from_elements_at_0_K_eV": {"Cu": -0.1}, "in_equilibrium_with": ["the phases into which the crystal would decompose, in its place", "solid Cu₄Si from our own calculations"]}, "unpaired_electrons": {"+1": 0, "0": 1}}, "measured": ["Measured on Si (Fd-3m): defect level below the conduction band 0.15 eV (for Cu, donor, interstitial Cu)."], "structure": {"cell": {"a": 3.833, "c": 6.341}, "sites": [["Si", "4f", "1/3", "2/3", 0.0631]], "relaxed_in": "r²SCAN", "starting_structure": "a calculated one from the Materials Project"}, "ground_state": {"method": "r²SCAN", "program": "our DFT code", "energy_above_hull_meV_per_atom": 13, "magnetic_order": "none"}, "notes_on_the_results": {"notes": ["Aligned by the mean electrostatic potential, HSE06's valence-band top lies 0.26 eV below r²SCAN's, and its conduction-band bottom 0.09 eV above r²SCAN's, whose gap is 0.62 eV with the supercell's settings. Unless it is said below, a deep level stays put while those edges move, so its depth changes by that edge's shift.", "No negative state was found to be stable in the gap (though the crossing (0/−1) lies only 0.20 eV inside the conduction band).", "At a charge of +1, it has 6 Si at 2.34 Å. At a charge of 0, with one unpaired electron and 34% of the atoms' spin on one Cu, it has 12 Si at 2.52 to 2.99 Å.", "These energies put the crystal 13 meV per atom above its competing phases of other formulas, which is within the functional's error, so it is taken as level with them, which narrows the chemical potentials' range or fixes them. From its element at 0 K, whatever else that would form, it costs 0.10 eV less.", "At a charge of −1, where it isn't stable, the last carriers may be the band's own, which only so small a cell holds near the defect. Each charge's spin was chosen in PBEsol, at a k-point that splits degenerate levels, so a higher one may be the true one. Only the nearest neighbours are listed, so longer bonds may be left out.", "The remaining notes are on the crystal's structure and ground state.", "Another structure of this formula, a measured one (COD 4104917) in space group Fd-3m, lies 13 meV per atom below the crystal.", "At its size, the gap in r²SCAN is typically 20 to 40% too narrow, by our tests, and can be under half the real one."]}, "run_times": {"this_property": ["Our DFT code, r²SCAN single point (4 atoms, 144 k-points): 10 s on 4 vCPUs (Intel Xeon).", "Our DFT code, HSE06 single point with band energies (4 atoms, 245 k-points, bands at 2 k-points): 12 s on 16 vCPUs (AMD EPYC).", "Our DFT code, r²SCAN single point with band energies (4 atoms, 320 k-points, bands at 4 k-points): 13 s on 4 vCPUs (Intel Xeon).", "Our DFT code, r²SCAN DFPT Γ-point phonons, permittivity and Born charges with their ground state (4 atoms, 320 k-points, 1,568-point k-mesh for the density and further k-points of its own for the field's response): 2.9 min on 4 vCPUs (Intel Xeon).", "pydefect, finite-size charge corrections, 12 runs: 1 to 2 s each on 4 vCPUs (AMD EPYC), summing to 20 s.", "Its runs, timed or not, include those on the perfect crystal, and any on an element, but not those behind its hull of competing phases."]}}